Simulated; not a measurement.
{"formula": "Rh2MnAl", "space_group": "P4/mmm", "property": "orbital make-up of the electronic states", "method": {"name": "r²SCAN, with Löwdin's projections of the states", "program": "our DFT code", "known_error": "In our tests on 61 crystals, our DFT code and VASP agreed within 0.05 eV on a centre and 1 point on a share nine times in ten, but another choice of orbitals often changes a share by 10 to 60% of itself, and typically moves a centre by 0.1 eV, or by 0.3 for an early metal's d and 0.7 for a metal's p."}, "notes": ["Our DFT code projects the states on free atoms' orbitals, made orthogonal by Löwdin's method, and our own script averages over energy, so counts and shares are approximate.", "A shell's centre is the mean energy of the middle 80% of its filled states, over all its element's atoms, and its marks are the means around their 10% and 90% points. Its count includes its share of the bonds, so a formally empty shell has one too.", "Energies are from the Fermi level, and states are counted down to −12 eV, or −17 for Al 3p. A shell may have gaps between its marks, so its centre is a mean and needn't be a level. Weight in a distant band can pull a mark far out, and the centre too.", "Densities of states are of both spins, and are converged to about 5%, except beside narrow peaks and in dips. Those at the Fermi level are averaged over about 0.1 eV, so beside a steep edge they take in its tail.", "The rest of the states lies in shells that aren't named, such as most elements' outer s, or in no orbital, as between the atoms. Most metals' empty p shells aren't projected on, so their neighbours' counts and shares take in part of that weight.", "The remaining notes are on the crystal's structure and ground state.", "r²SCAN can give a metal moments that are too large, or that the real one lacks, and can choose the wrong order."], "caution": "The crystal's structure or ground state is in some doubt; see the notes after the results.", "values": {"filled_shells": {"Rh 4d": {"electrons_per_atom": 8.5, "centre_eV": -2.78, "lower_mark_eV": -4.9, "upper_mark_eV": -1.0}, "Mn 3d": {"electrons_per_atom": 5.4, "centre_eV": -2.88, "lower_mark_eV": -4.7, "upper_mark_eV": -1.0}, "Al 3p": {"electrons_per_atom": 2.1, "centre_eV": -4.08, "lower_mark_eV": -7.1, "upper_mark_eV": -1.1}}, "states_at_the_fermi_level_per_eV_per_atom": 0.43, "mean_states_per_eV_per_atom_in_ranges_from_the_fermi_level": {"−1.5 to 0 eV": 0.84, "−0.3 to 0 eV": 0.5, "0 to 0.3 eV": 0.33, "0 to 1.5 eV": 0.35}, "shares_at_the_fermi_level_percent": {"Rh 4d": 66, "Mn 3d": 15, "Al 3p": 9, "the rest": 10}, "states_at_the_fermi_level_per_eV_per_atom_of_its_element": {"Rh 4d": 0.57, "Mn 3d": 0.26, "Al 3p": 0.15}}, "structure": {"cell": {"a": 2.988, "c": 6.101}, "sites": [["Rh", "2g", 0, 0, 0.2608], ["Mn", "1c", 0.5, 0.5, 0], ["Al", "1d", 0.5, 0.5, 0.5]], "relaxed_in": "r²SCAN", "starting_structure": "a calculated one from the Open Quantum Materials Database"}, "ground_state": {"method": "r²SCAN", "program": "our DFT code", "energy_above_hull_meV_per_atom": 15, "magnetic_order": "antiferromagnetic"}, "notes_on_the_results": {"notes": ["Within 1.5 eV of the Fermi level the density of states, per eV and atom and averaged over about 0.1 eV, is highest (1.61) at −1.40 eV. Within 1.5 eV of the Fermi level it is lowest (0.19) at +0.55 eV.", "The remaining notes are on the crystal's structure and ground state.", "The crystal lies 15 meV per atom above another structure of this formula, one from the Materials Project in space group Fm-3m.", "In its magnetic order, a distortion shifts atoms by up to 0.02 Å, which is averaged out in the structure that is given."]}, "run_times": {"this_property": ["Our DFT code, r²SCAN single point with density of states (16 atoms, 225 k-points, 1,600-point k-mesh for the density of states, spin-polarised): 3.1 min on 16 vCPUs (Intel Xeon)."]}}